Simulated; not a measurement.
{"formula": "Mg2Au4GaSn", "space_group": "R-3m", "property": "relaxed structure and formation energy", "method": {"name": "r²SCAN", "program": "dft", "known_error": "On alloys and other crystals with few anions or none in our tests, it missed measured formation enthalpies by 0.05 eV per atom and volumes by 1.5% on average. Its competing phases and elements may have used any of our builds. Put on one zero, their energies agreed within 0.13 meV per atom in nine of ten, but about one magnetic run in fifty ended in another state."}, "notes": ["A learned potential took the relaxation's first steps, and DFT finished it. No distortion of lower symmetry was looked for, except any that an order of spins or orbitals brings, so the crystal may be unstable against one.", "The values with spin–orbit coupling rest on a further run, with no atom moved. All the others leave it out.", "The hull is built from a list of measured and predicted phases of these elements, in the same method. Most of those were relaxed by a learned potential and then loosely by DFT, which in a few left the potential's cell as it was.", "In our tests the cohesive energies of 22 transition metals missed by 0.4 eV per atom on average, and a compound carries its elements' errors in proportion.", "The states at the Fermi level are averaged over about 0.1 eV.", "A label such as Au1 counts that element's sites, in the structure's order.", "Our list of phases has no other structure of this formula, so none was compared.", "r²SCAN puts grey tin, the reference for Sn, about 0.1 eV per atom too far below white tin, the metal (against the real difference in Mehl et al., arXiv:2010.07168). So a metal's formation energy can be about 0.1 eV too high for each Sn atom, as our fit to measured intermetallics also finds, with a wide scatter. That changes its energy above the hull only where elemental Sn is a competing phase."], "caution": "Some of these results are doubtful; see the notes after them.", "values": {"formation_energy_eV_per_atom": -0.321, "energy_above_hull_meV_per_atom": 95, "cohesive_energy_eV_per_atom": 3.22, "band_gap_eV": 0.0, "states_at_fermi_level_per_eV_per_atom": 0.26, "unenhanced_sommerfeld_coefficient_mJ_per_K2_per_mol_of_atoms": 0.62, "density_g_per_cm3": 11.64, "volume_Å3_per_atom": 18.27, "magnetic_order": "none", "formation_energy_with_spin_orbit_eV_per_atom": -0.321, "band_gap_with_spin_orbit_eV": 0.0, "states_at_fermi_level_with_spin_orbit_per_eV_per_atom": 0.27, "dimensions_of_bonding": 3, "is_polar": false, "nearest_neighbours_Å": {"Au–Ga": 2.73, "Mg–Au": 2.77, "Au–Sn": 2.93}, "neighbours": {"Mg": "8 Au at 2.77 to 3.12 Å, 3 Ga at 3.32 Å and 3 Sn at 3.32 Å", "Au1": "1 Ga at 2.73 Å, 4 Mg (3 at 2.80 and 1 at 3.12 Å), 3 Sn at 2.93 Å and 3 Au at 3.30 Å", "Au2": "4 Mg (1 at 2.77 and 3 at 2.91 Å), 3 Ga at 2.81 Å, 1 Sn at 3.08 Å and 6 Au (3 at 3.15 and 3 at 3.30 Å)", "Ga": "8 Au (2 at 2.73 and 6 at 2.81 Å) [cube]", "Sn": "8 Au (6 at 2.93 and 2 at 3.08 Å) and 6 Mg at 3.32 Å"}, "lowest_mixture_of_other_formulas": [{"formula": "MgAu2Ga", "space_group": "P6_3/mmc", "share_of_atoms": 0.333, "formation_energy_eV_per_atom": -0.438, "structure_is_from": "the Materials Project"}, {"formula": "MgAuSn", "space_group": "F-43m", "share_of_atoms": 0.312, "formation_energy_eV_per_atom": -0.473, "structure_is_from": "the Materials Project"}, {"formula": "MgAu3", "space_group": "Cmcm", "share_of_atoms": 0.25, "formation_energy_eV_per_atom": -0.408, "structure_is_from": "the Materials Project"}, {"formula": "Au2Ga2Sn", "space_group": "P6_3/mmc", "share_of_atoms": 0.104, "formation_energy_eV_per_atom": -0.197, "structure_is_by_analogy": true}], "energy_above_that_mixture_meV_per_atom": 95}, "structure": {"cell": {"a": 4.651, "c": 23.408}, "sites": [["Mg", "6c", 0, 0, 0.2501], ["Au", "6c", 0, 0, 0.1167], ["Au", "6c", 0, 0, 0.3684], ["Ga", "3a", 0, 0, 0], ["Sn", "3b", 0, 0, 0.5]], "relaxed_in": "r²SCAN", "before_relaxation": {"source": "a calculated one from the Alexandria database", "space_group": "R-3m", "cell": {"a": 4.719, "c": 23.467}, "sites": [["Mg", "6c", 0, 0, 0.2499], ["Au", "6c", 0, 0, 0.1174], ["Au", "6c", 0, 0, 0.3698], ["Ga", "3a", 0, 0, 0], ["Sn", "3b", 0, 0, 0.5]]}}, "notes_on_the_results": {"notes": ["In a separate calculation of its elastic constants at 0 K, a strain lowered the structure's energy, so it came out mechanically unstable. These values are for it undistorted.", "The formation energy is relative to hcp Mg, fcc Au, α-Ga and grey Sn.", "No lower state came from starting with parallel spins."]}, "run_times": {"relaxation_and_ground_state": ["The learned potential PET-MAD, first guess at the structure, which DFT may not use (8 atoms): 14 s on 4 vCPUs (AMD EPYC).", "r²SCAN single point, 5 runs (8 atoms): from 9 s (256 k-points, light settings) to 21 s (784 k-points) on 4 vCPUs, summing to 63 s.", "r²SCAN relaxation (8 atoms, 256 k-points, 5 steps): 20 s on 4 vCPUs (Intel Xeon).", "r²SCAN relaxation (8 atoms, 784 k-points, 6 steps): 12 s on 16 vCPUs (AMD EPYC).", "r²SCAN single point with band energies (8 atoms, 338 k-points, bands at 154 k-points): 21 s on 4 vCPUs (AMD EPYC).", "r²SCAN single point with density of states (8 atoms, 196 k-points, 1,568-point k-mesh for the density of states): 26 s on 4 vCPUs (Intel Xeon).", "r²SCAN+SOC single point with density of states (8 atoms, 196 k-points, 1,568-point k-mesh for the density of states): 19 s on 16 vCPUs (AMD EPYC).", "Together these used 18 vCPU-minutes."]}}